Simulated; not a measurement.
{"formula": "Nb3Fe8Ir", "space_group": "R3m", "property": "Mössbauer parameters", "of": {"nucleus": "193Ir"}, "method": {"name": "r²SCAN", "program": "dft", "known_error": "These runs use the DFT code's usual PAW data, as the ground state did."}, "notes": ["The hyperfine field rests on the calculated magnetic order, leaves out its orbital and dipolar parts, which can be as large, and isn't given as a value. It has hardly been tested at this nucleus, and may be several times off.", "Spin–orbit coupling is left out, which can move the gradients at and beside Ir. In our tests it moved some heavy elements' by next to nothing, and Bi's in Bi₂Se₃ by over half.", "The gradients are those of the magnetic state, whose order, uneven filling of the orbitals or slight distortion can give a site a gradient or an asymmetry that the structure's symmetry forbids.", "The remaining notes are on the crystal's structure and ground state.", "r²SCAN puts the magnetic metals Cr, Fe and Co too low in energy beside many of their compounds, so one that has been made can seem unstable, most of all where that element is among its competing phases.", "r²SCAN can give a metal moments that are too large, or that the real one lacks, and can choose the wrong order."], "values": {"sites": {"Ir": {"isomer_shift_mm_per_s": 0.4, "quadrupole_splitting_mm_per_s": 0.0, "Vzz_1e21_V_per_m2": 0.014, "asymmetry": 0, "Vzz_axis": "along c (towards a neighbouring Nb)", "contact_hyperfine_field_T": null}}}, "structure": {"cell": {"a": 4.824, "c": 23.741}, "sites": [["Nb", "3a", 0, 0, 0], ["Nb", "3a", 0, 0, 0.128], ["Nb", "3a", 0, 0, 0.5092], ["Fe", "3a", 0, 0, 0.3164], ["Fe", "3a", 0, 0, 0.8161], ["Fe", "9b", 0.166, 0.834, 0.3997], ["Fe", "9b", 0.1671, 0.8329, 0.8999], ["Ir", "3a", 0, 0, 0.6306]], "relaxed_in": "r²SCAN", "starting_structure": "a calculated one from the Open Quantum Materials Database"}, "ground_state": {"method": "r²SCAN", "program": "dft", "energy_above_hull_meV_per_atom": 83, "magnetic_order": "ferrimagnetic"}, "notes_on_the_results": {"notes": ["The parameters are for atoms at rest. Velocities are for the γ ray of 73 keV. The splitting has the sign of eQVzz, for the ground level's tabulated quadrupole moment Q of +751 mb (Stone, IAEA, INDC(NDS)-0833, 2021).", "At Ir the calculation gives a contact hyperfine field of −2.2 T, counted as positive along the crystal's net spin moment.", "By Löwdin's projections in the DFT code, Ir's d orbitals hold 8.01 electrons, and dxy + dx²−y² − (dxz + dyz)/2 − dz² is 0.00, with z along the axis of Vzz. These counts move charge from anions to cations, so they compare only between sites with like neighbours, and to about 0.03 electron. A positive imbalance makes Vzz more positive, but uneven p orbitals, which aren't counted, often outweigh it.", "The isomer shift is against Ir metal, from the density at the nucleus by a straight line that is fitted to the measured shifts of 7 sites. So few sites make the known error itself unsure, and five of them are complex ions, which we calculated in salts of our own choice."]}, "run_times": {"this_property": ["r²SCAN single point with electric field gradients (12 atoms, 1,323 k-points, spin-polarised): 2.5 min on 16 vCPUs (Intel Xeon).", "r²SCAN single point with electric field gradients on a coarser k-mesh as a check (12 atoms, 500 k-points, spin-polarised): 7.3 min on 4 vCPUs (Intel Xeon).", "r²SCAN single point (12 atoms, 784 k-points, spin-polarised): 74 s on 16 vCPUs (AMD EPYC).", "Together these used 89 vCPU-minutes."]}}